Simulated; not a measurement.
{"formula": "Ba3Ta2Se9", "space_group": "P2_1/c", "property": "the band gap in LAK, TASK, mTASK or HLE17, semilocal stand-ins for a hybrid", "method": {"name": "a meta-GGA made for gaps, starting from the crystal as relaxed in r²SCAN+rVV10", "program": "VASP 6.6.1", "settings": {"functional": "LAK"}, "run_in": "LAK", "in_general": "Each meta-GGA is self-consistent on the ground state's structure and magnetic order, without spin–orbit coupling. Against measured gaps, our mean signed errors for s–p semiconductors and for insulators over 4.5 eV were: TASK +0.1 and −0.5 eV, mTASK +0.4 and +0.5, LAK −0.2 and −2.4, HLE17 −0.3 and −1.7, and r²SCAN −0.6 and −2.5. All were low for oxides with empty d shells, and TASK averaged −0.7 in oxides and fluorides. VASP gives the levels, and our own scripts find the band edges. Any check in GPAW calls Libxc through a wrapper of our own for LAK and HLE17, and makes some of its PAW files afresh."}, "values": {"band_gap_in_LAK_in_eV": 1.7, "excess_of_the_least_direct_gap_over_the_band_gap_in_LAK_in_eV": 0}, "structure": {"cell": {"a": 7.366, "b": 12.394, "c": 17.605, "beta": 97.38}, "sites": [["Ba", "4e", 0.2381, 0.0871, 0.0848], ["Ba", "4e", 0.2475, 0.0638, 0.4175], ["Ba", "4e", 0.2505, 0.7477, 0.7472], ["Ta", "4e", 0.2163, 0.0624, 0.8508], ["Ta", "4e", 0.2757, 0.0682, 0.6527], ["Se", "4e", -0.0006, 0.0232, 0.2501], ["Se", "4e", 0.0073, 0.652, 0.5808], ["Se", "4e", 0.0084, 0.1932, 0.6175], ["Se", "4e", 0.195, 0.5841, 0.0703], ["Se", "4e", 0.2467, 0.2304, 0.7553], ["Se", "4e", 0.3185, 0.5787, 0.4385], ["Se", "4e", 0.4624, 0.21, 0.8798], ["Se", "4e", 0.4954, 0.5136, 0.2566], ["Se", "4e", 0.4897, 0.1611, 0.5816]], "relaxed_in": "r²SCAN+rVV10", "starting_structure": "a measured one from the Crystallography Open Database"}, "notes_on_the_results": {"notes": ["Band gap in LAK, by VASP, on the structure that r²SCAN+rVV10 gave: 1.70 eV, direct, at Γ.", "Band gap in r²SCAN+rVV10 itself, by our DFT code in the ground state: 1.51 eV, direct, at Γ."]}, "run_times": {"this_calculation": ["VASP, LAK ground state and band-edge search (56 atoms, 6 k-points): 41 min on 60 vCPUs (Intel Xeon)."]}}